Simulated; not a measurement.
{"formula": "Y2CoSi2", "space_group": "C2/m", "property": "Bader charges", "method": {"name": "r²SCAN, with Bader's analysis of the density", "program": "our DFT code", "known_error": "In our tests on over 100 crystals, our DFT code's and VASP's mean charges of an element differed by 0.01 e in the median, and by about 0.3 e at most, in perchlorates, where our DFT code's match a calculation with all the electrons."}, "notes": ["Sites are numbered by element in the order of the structure's list, and are given only where an element's atoms differ by 0.05 e or more.", "A Bader charge is not an oxidation state: in a salt it's usually smaller, and in an alloy it also counts how the atoms share the space.", "Our own script averages the atoms' charges, and gives any maximum of the density on a bond between two like atoms of a non-metal or metalloid to those atoms.", "Electrons between the atoms, as in an electride, count as an atom's unless the density has a maximum there.", "The remaining notes are on the crystal's structure and ground state.", "r²SCAN puts the magnetic metals Cr, Fe and Co too low in energy beside many of their compounds, so one that has been made can seem unstable, most of all where that element is among its competing phases.", "r²SCAN can give a metal moments that are too large, or that the real one lacks, and can choose the wrong order."], "values": {"mean_charges_e": {"Y": 1.55, "Co": -0.69, "Si": -1.2}, "charges_of_unlike_sites_e": {"Y1": 1.6, "Y2": 1.5, "Si1": -0.79, "Si2": -1.62}, "mean_basin_volumes_Å3": {"Y": 16.0, "Co": 16.2, "Si": 23.1}}, "structure": {"cell": {"a": 10.43, "b": 4.149, "c": 9.994, "beta": 119.15}, "sites": [["Y", "4i", 0.001, 0, 0.328], ["Y", "4i", 0.1878, 0, 0.1027], ["Co", "4i", 0.2721, 0, 0.6259], ["Si", "4i", 0.3448, 0, 0.4349], ["Si", "4i", 0.4988, 0, 0.1263]], "relaxed_in": "r²SCAN", "starting_structure": "a calculated one from the Materials Project"}, "ground_state": {"method": "r²SCAN", "program": "our DFT code", "energy_above_hull_meV_per_atom": 18, "magnetic_order": "ferromagnetic"}, "run_times": {"this_property": ["Our DFT code, r²SCAN single point with Bader charges (10 atoms, 576 k-points, spin-polarised): 48 s on 16 vCPUs (AMD EPYC)."]}}